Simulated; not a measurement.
{"formula": "AlCrF6", "space_group": "Fm-3m", "property": "band gap", "method": {"name": "HSE06, without phonons or spin–orbit coupling", "program": "dft", "known_error": "In our tests on 44 magnetic insulators of 3d metals, HSE06 missed the measured gap, mostly an edge of absorption, by 0.7 eV on average, and was usually too wide."}, "notes": ["Whether the gap is direct is judged in the zone of the magnetic cell, which is twice as large as the crystal's primitive cell and folds its bands.", "Excitations within a partly filled d shell can absorb light far below this gap.", "The remaining notes are on the crystal's structure and ground state.", "r²SCAN+U can choose the wrong magnetic order, or give one to a crystal that really has none."], "caution": "The crystal's structure or ground state is in some doubt; see the notes after the results.", "values": {"band_gap_eV": 5.43, "gap_type": "direct", "least_direct_gap_eV": 5.43, "sizes_of_the_largest_moments_within_atomic_spheres_μB": {"Cr": 2.42}}, "structure": {"cell": {"a": 7.405}, "sites": [["Al", "4a", 0, 0, 0], ["Cr", "4b", 0.5, 0.5, 0.5], ["F", "24e", 0.243, 0, 0]], "relaxed_in": "r²SCAN+U (U = 1 eV on Cr)", "starting_structure": "a calculated one, made by putting other elements into a structure from the Materials Project or the Crystallography Open Database and relaxing it with the learned potential PET-OMat"}, "ground_state": {"method": "r²SCAN+U", "program": "dft", "energy_above_hull_meV_per_atom": 28, "band_gap_eV": 3.66, "magnetic_order": "antiferromagnetic"}, "notes_on_the_results": {"notes": ["The remaining notes are on the crystal's structure and ground state.", "Another structure of this formula, one from Alexandria in space group R-3, lies 22 meV per atom below the crystal."]}, "run_times": {"this_property": ["HSE06 single point (16 atoms, 32 k-points, spin-polarised): 18 s on 16 vCPUs (AMD EPYC)."]}}